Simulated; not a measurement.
{"formula": "Cd2OSe", "space_group": "I-42d", "property": "point defect", "of": {"defect": "Se vacancy"}, "method": {"name": "DD-RSH-CAM supercell at one k-point, with the atoms held where r²SCAN left them after a search in PBEsol, and corrected for its size", "program": "VASP 6.6.1, with our DFT code for the band gap and the permittivities, and pydefect 0.10.1 for the correction", "known_error": "Seven anion vacancies' levels were 0.2 eV from measured ones on average."}, "notes": ["The remaining notes are on the crystal's structure and ground state.", "The gap of an oxide of Zn, Cd, In or tetravalent Sn in r²SCAN is often half the real one."], "caution": "Some of these results are doubtful; see the notes after them.", "structure": {"cell": {"a": 5.609, "c": 10.962}, "sites": [["Cd", "8d", 0.1815, 0.25, 0.125], ["O", "4a", 0, 0, 0], ["Se", "4b", 0, 0, 0.5]], "relaxed_in": "r²SCAN", "starting_structure": "a calculated one from the Alexandria database"}, "values": {"host_band_gap_eV": 1.14, "stable_charges": [2, 1, 0], "further_charges_may_be_stable": true, "transition_levels": [{"charges": "+2/+1", "above_valence_band_eV": 1.1, "below_conduction_band_eV": 0.03, "kind": "shallow donor"}, {"charges": "+1/0", "above_valence_band_eV": 1.14, "below_conduction_band_eV": 0.0, "kind": "shallow donor"}]}, "ground_state": {"method": "r²SCAN", "program": "our DFT code", "energy_above_hull_meV_per_atom": 84, "magnetic_order": "none"}, "notes_on_the_results": {"notes": ["Those differ slightly, which adds to the error of any difference between the runs, and can by itself fail a check.", "Charges from +2 to 0 were calculated, in a supercell of 48 atoms whose images lie 10.4 Å apart. There, at one mean-value k-point, away from Γ, VASP relaxed seven defect structures with PBEsol, and then, with r²SCAN, the best at each charge that the defect held. A relaxation stops, often at its first step in the second functional, once it is predicted to gain under 4 meV more in the first or 8 meV in the second, and that gain is counted. One that runs out of steps may have up to 50 meV left. The size correction (after Kumagai and Oba) uses a static permittivity of 12.2 to 12.7 by axis, from our DFT code's perturbation theory with r²SCAN. That functional gives this crystal a direct gap of only 0.29 eV, so the permittivity is a rough one, from a coarse k-mesh that avoids the points of high symmetry.", "VASP then ran DD-RSH-CAM on two of the defect's structures and on the perfect cell, with the atoms held. Those are the states that were stable in r²SCAN or might become so, and the hybrid hasn't tested any other charge. The valence-band top is the perfect cell's highest level, moved by r²SCAN's step from its k-point to the true top, and the gap of 1.1 eV is DD-RSH-CAM's by our DFT code. DD-RSH-CAM's share of exact exchange falls from 100% at short range to 13% at long range, which is the inverse of the crystal's electronic permittivity, and is half way between at 0.4 Å.", "As the Fermi level rises through the gap, the defect's charge goes from +2 to +1, then 0. (+2/+1) is shallow: no deeper state of its electron was found, and a hydrogen-like model with a calculated band mass of 0.092 free-electron masses binds it by roughly 0.033 eV. (+1/0) is shallow: no deeper state of its electron was found, and a hydrogen-like model with a calculated band mass of 0.092 free-electron masses binds it by under 0.01 eV. No negative state was found to be stable in the gap.", "Counting from the valence-band top, the study from r²SCAN's energies, in HSE06's gap of 0.8 eV, has (+2/+1) shallow, about 0.033 eV from the conduction-band bottom by a hydrogen-like model; (+1/0) shallow, under 0.01 eV from the conduction-band bottom by a hydrogen-like model.", "At a charge of +2, its 4 nearest Cd (at first 2.65 Å away) move about 0.4 Å outwards.", "In DD-RSH-CAM some of the charge is in a band at a charge of +1, so that state is left out.", "No run was made at a negative charge, since the search stops where PBEsol shows no level of the defect's own for more electrons, so such a state isn't ruled out.", "These further numbers aren't settled. A state at a charge of +1 isn't counted, since some of the charge is in a band. If it is counted, then by DD-RSH-CAM's own states, at +2 and +1, (+2/+1) lies 0.54 eV inside the conduction band. The energy of so spread an electron depends on the cell. At its one k-point, the perfect crystal's lowest empty level lies 1.32 eV above the conduction-band bottom, and the electron gains up to 0.24 eV by exchange with itself.", "A shallow level's depth isn't the hybrid's own, since the model takes its mass and permittivity from the study in r²SCAN. In our tests on nine oxides of Zn, Cd or main-group metals, DD-RSH-CAM's gap was always wider than the measured one, by 0.7 eV on average. So this gap may be too wide, and levels may lie nearer one edge or both than is given."]}, "run_times": {"this_property": ["Our DFT code, r²SCAN DFPT permittivity and Born charges with their ground state (8 atoms, 245 k-points, further k-points of its own for the field's response): 34 s on 16 vCPUs (AMD EPYC).", "Our DFT code, RPA@r²SCAN dielectric matrix at one q-point with its ground state (8 atoms, 4 k-points, 719 empty bands, 150 eV screening cutoff): 11 s on 16 vCPUs (AMD EPYC).", "Our DFT code, DD-RSH-CAM single point (8 atoms, 5×5×5 k-mesh): 74 s on 16 vCPUs (AMD EPYC).", "Our DFT code, r²SCAN single point (8 atoms, 75 k-points): 8 s on 4 vCPUs (Intel Xeon Platinum 8375C).", "Our DFT code, HSE06 single point (8 atoms, 5×5×5 k-mesh): 34 s on 16 vCPUs (AMD EPYC).", "Our DFT code, HSE06 single point with band energies (8 atoms, 5×5×5 k-mesh, bands at 3 k-points): 47 s on 16 vCPUs (AMD EPYC).", "Our DFT code, r²SCAN single point with band energies (8 atoms, 5×5×5 k-mesh, bands at 4 k-points): 7 s on 4 vCPUs (AMD EPYC).", "Our DFT code, r²SCAN DFPT permittivity and Born charges with their ground state (8 atoms, 75 k-points): 7.1 min on 4 vCPUs (Intel Xeon 6975P-C).", "Our DFT code, r²SCAN DFPT Γ-point phonons with their ground state (8 atoms, 75 k-points): 57 min on 4 vCPUs (Intel Xeon Platinum 8375C).", "pydefect, finite-size charge corrections, 7 runs: 2 to 3 s each on 4 vCPUs, summing to 15 s.", "Its runs, timed or not, include those on the perfect crystal, and the semilocal search for the defect's structures."]}}